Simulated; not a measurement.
{"formula": "CrPt9In2", "space_group": "P4/mmm", "property": "electric field gradients and quadrupole couplings", "method": {"name": "r²SCAN", "program": "dft", "known_error": "These runs use the DFT code's usual PAW data, as the ground state did."}, "notes": ["The gradients are for atoms at rest. Vzz is the tensor's principal value of largest size. A coupling is the size of eQVzz/h, for the isotope's tabulated quadrupole moment Q (Stone, IAEA, INDC(NDS)-0833, 2021). A site's number counts its element's sites in the structure's order.", "Spin–orbit coupling is left out, which can move the gradients at and beside Pt and In. In our tests it moved some heavy elements' by next to nothing, and Bi's in Bi₂Se₃ by over half.", "The gradients are those of the magnetic state, whose order, uneven filling of the orbitals or slight distortion can give a site a gradient or an asymmetry that the structure's symmetry forbids. Where it makes a site's atoms differ, the largest is given. An NQR line leaves out the hyperfine field of that order, which would split it.", "The remaining notes are on the crystal's structure and ground state.", "r²SCAN puts the magnetic metals Cr, Fe and Co too low in energy beside many of their compounds, so one that has been made can seem unstable, most of all where that element is among its competing phases.", "r²SCAN can give a metal moments that are too large, or that the real one lacks, and can choose the wrong order."], "caution": "Some of these results are doubtful; see the notes after them.", "values": {"sites": {"Cr": {"Vzz_1e21_V_per_m2": 1.69, "asymmetry": 0.0, "isotope": "53Cr", "quadrupole_coupling_size_MHz": 6.12, "highest_NQR_line_MHz": 3.06}, "Pt1": {"Vzz_1e21_V_per_m2": -3.59, "asymmetry": 0.0, "Vzz_axis": "along c"}, "Pt2": {"Vzz_1e21_V_per_m2": -11.7, "asymmetry": 0.14, "Vzz_axis": "at right angles to c"}, "Pt3": {"Vzz_1e21_V_per_m2": -9.15, "asymmetry": 0.0, "Vzz_axis": "along c"}, "Pt4": {"Vzz_1e21_V_per_m2": -7.08, "asymmetry": 0.2, "Vzz_axis": "at right angles to c"}, "In": {"Vzz_1e21_V_per_m2": 0.79, "asymmetry": 0.0, "isotope": "115In", "quadrupole_coupling_size_MHz": 14.8, "highest_NQR_line_MHz": 2.46}}}, "structure": {"cell": {"a": 3.978, "c": 11.916}, "sites": [["Cr", "1a", 0, 0, 0], ["Pt", "1c", 0.5, 0.5, 0], ["Pt", "2e", 0, 0.5, 0.5], ["Pt", "2h", 0.5, 0.5, 0.3291], ["Pt", "4i", 0, 0.5, 0.1578], ["In", "2g", 0, 0, 0.3309]], "relaxed_in": "r²SCAN", "starting_structure": "a calculated one from the Alexandria database"}, "ground_state": {"method": "r²SCAN", "program": "dft", "energy_above_hull_meV_per_atom": 3, "magnetic_order": "antiferromagnetic", "kind_of_order_is_decided_in_this_method": false}, "notes_on_the_results": {"notes": ["By Löwdin's projections in the DFT code, Pt2's d orbitals hold 9.03 electrons, and dxy + dx²−y² − (dxz + dyz)/2 − dz² is +0.05, with z along the axis of Vzz; Pt3's d orbitals hold 9.04 electrons, and dxy + dx²−y² − (dxz + dyz)/2 − dz² is +0.06, with z along the axis of Vzz; Pt4's d orbitals hold 8.99 electrons, and dxy + dx²−y² − (dxz + dyz)/2 − dz² is +0.06, with z along the axis of Vzz. These counts move charge from anions to cations, so they compare only between sites with like neighbours, and to about 0.03 electron. A positive imbalance makes Vzz more positive, but uneven p orbitals, which aren't counted, often outweigh it.", "The gradient at Pt1, Pt2, Pt3 and Pt4 is what is left of large parts that cancel.", "At Cr and In, a coarser mesh of k-points may change the gradient by up to a quarter, or by 0.04 × 10²¹ V/m² where it is small.", "We haven't compared a gradient at Pt1, Pt2, Pt3 and Pt4 with measurement, so the known error doesn't cover it.", "The remaining notes are on the crystal's structure and ground state.", "The magnetic order is undecided, since the lowest states are too close to rank with confidence."]}, "run_times": {"this_property": ["r²SCAN single point with electric field gradients (24 atoms, 512 k-points, spin-polarised): 2.1 min on 16 vCPUs (Intel Xeon).", "r²SCAN single point with electric field gradients on a coarser k-mesh as a check (24 atoms, 324 k-points, spin-polarised): 3.0 min on 16 vCPUs (Intel Xeon).", "r²SCAN single point (24 atoms, 324 k-points, spin-polarised): 81 s on 16 vCPUs (AMD EPYC).", "Together these used 1.7 vCPU-hours."]}}